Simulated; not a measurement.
{"material": "amorphous Ga₂O₃ on monolayer MoTe₂", "family": "amorphous insulators on monolayer channels", "design": {"channel": "MoTe2", "host": "Ga", "guest": null, "share": 0.2, "nitrogen": 0}, "what": "one periodic stack of amorphous Ga₂O₃ and monolayer MoTe₂, with two interfaces", "formula": "Ga68Mo12H8O106Te24", "method": "A stack is periodic, with one perfect trigonal prismatic sheet of 12 formula units between the two faces of a film of the insulator. The film was melted and quenched alone by the learned potential PET-MAD, with every mass set to 25 u, and four hydrogens on each face, which extra anions balance (two H₂O in an oxide). Restraints kept it within 21 Å, the anions apart, and each hydrogen on an anion near its face. That potential, with D3's dispersion, laid the sheet on the film and set the stack's height. Then r²SCAN+rVV10 relaxed its atoms for up to about eight steps at Γ, and r²SCAN at one other k-point lined up the sheet and the film's middle by the potentials at their atoms. The insulator's edges are medians over 6 cells of the glass alone, which PET-MAD quenched and r²SCAN relaxed. They are from PBE0 with 1/ε∞ of exact exchange, in one snapshot of PET-MAD's zero-point and 300 K vibrations. The sheet is cut from the 2H crystal, as r²SCAN+rVV10 relaxes that. Its edges are the free sheet's in HSE06, each moved as spin–orbit coupling moves r²SCAN's. The code is our DFT code, but for the crystal, the spin–orbit shifts and the glass's ε∞, which are VASP's.", "check_against_measurements": {"summary": "This method failed its check, against 20 barriers for holes by photoemission on MoS₂ and WS₂ of one or more layers. A change of insulator was 1.31 eV off (root mean square), where 0.5 was allowed and predicting no change gives 1.28. The values were 1.0 eV off, and the worst, one each of TiO₂ and ZnO, 2.5 eV. Three changes of channel on silica were 0.95 eV off, against 0.57. Six conduction edges by internal photoemission were from 0.4 eV too low to 1.4 eV too high. These figures are from before hydrogen was tethered to the anions in the melt. The channel's gap, which the barrier for electrons subtracts, is unchecked, as are the density, the permittivity and the bonds.", "properties": {}}, "caveats": ["The barriers rest on the dipoles of the film's faces, which the potential and the assumed amount of hydrogen set, and the standard errors leave that out. The potential feels no long-range field, and nothing keeps a film unpolarised. So a stack's barriers are for the film's middle, between faces whose own can differ by 2 eV. An insulator that is grown on a sheet may meet it quite differently, and its screening of the sheet's gap isn't included.", "A stack has a gap if r²SCAN gives it over 0.3 eV at its one k-point. The others are averaged in, and the mean is unsound if they are the majority.", "By our own rule, a cell is partly crystallised if its cations' strongest Bragg peak is over half a perfect crystal's. Glassy ones have 0.15 to 0.4 of it, and some lie between.", "The hybrid's gaps of these glasses can miss those of real films by about 2 eV either way. Silica's is 9.9 eV against a measured 8.9 (Afanas'ev and Stesmans, 2000).", "The quick quench leaves defects in some films, such as molecules of water, or silicon with under four anions."], "this_stack": {"electron_barrier_ev": 0.009, "hole_barrier_ev": 3.304, "r2scan_gap_at_one_k_point_ev": 1.252}, "mean_of_all_stacks": {"electron_barrier_ev": -0.324, "hole_barrier_ev": 3.636, "percent_with_a_gap": 93.333}, "partly_crystallised": false, "strongest_bragg_peak_of_the_cations": 0.157, "closest_pair_across_without_hydrogen": {"atoms": "Te–O", "angstrom": 2.9}, "hydrogens_on_no_anion": 0, "quench_ps": 15.3, "structure_from_learned_potential": {"lattice_angstrom": [[12.271, 0.0, 0.0], [-6.135, 10.627, 0.0], [0.0, 0.0, 25.94]], "sites_fractional": [["Mo", 0.161, 0.6645, 0.0678], ["Te", 0.8309, 0.333, 0.9997], ["Te", 0.8279, 0.3321, 0.1382], ["Mo", 0.329, 0.0001, 0.0679], ["Te", 0.9953, 0.6646, 0.9984], ["Te", 0.9965, 0.666, 0.1383], ["Mo", 0.163, 0.1668, 0.0692], ["Te", 0.8286, 0.831, 0.9993], ["Te", 0.832, 0.8331, 0.1384], ["Mo", 0.3304, 0.5, 0.0696], ["Te", 0.9968, 0.1683, 0.0003], ["Te", 0.9962, 0.166, 0.1392], ["Mo", 0.4979, 0.8331, 0.0684], ["Te", 0.163, 0.4971, 0.9996], ["Te", 0.1633, 0.5009, 0.1382], ["Mo", 0.4968, 0.3323, 0.0693], ["Te", 0.1627, 0.0003, 0.9989], ["Te", 0.1619, 0.9992, 0.1367], ["Mo", 0.6651, 0.6656, 0.0703], ["Te", 0.3294, 0.3323, 0.0005], ["Te", 0.3308, 0.3338, 0.1383], ["Mo", 0.8307, 0.9992, 0.069], ["Te", 0.4995, 0.6655, 0.0016], ["Te", 0.4979, 0.6678, 0.1389], ["Mo", 0.6637, 0.1655, 0.0684], ["Te", 0.3296, 0.8334, 0.9996], ["Te", 0.3285, 0.8311, 0.1357], ["Mo", 0.8304, 0.4997, 0.069], ["Te", 0.4971, 0.1664, 0.9992], ["Te", 0.4965, 0.1641, 0.1381], ["Mo", 0.9963, 0.8319, 0.0681], ["Te", 0.6633, 0.4987, 0.0002], ["Te", 0.6642, 0.4982, 0.1392], ["Mo", 0.9964, 0.3333, 0.0696], ["Te", 0.6644, 0.999, 0.999], ["Te", 0.6644, 0.9995, 0.1377], ["Ga", 0.8616, 0.4431, 0.5216], ["O", 0.7861, 0.619, 0.7585], ["O", 0.1946, 0.5738, 0.6661], ["O", 0.7217, 0.8521, 0.2636], ["O", 0.9178, 0.987, 0.5349], ["Ga", 0.2556, 0.3392, 0.3342], ["O", 0.3957, 0.3193, 0.3404], ["O", 0.0375, 0.9421, 0.4226], ["Ga", 0.2665, 0.2429, 0.5401], ["Ga", 0.7013, 0.6381, 0.7025], ["O", 0.8506, 0.1329, 0.6003], ["O", 0.3022, 0.4112, 0.6678], ["O", 0.0979, 0.725, 0.647], ["O", 0.4457, 0.073, 0.31], ["O", 0.5387, 0.4251, 0.7982], ["Ga", 0.7674, 0.2059, 0.4428], ["Ga", 0.5395, 0.4462, 0.3784], ["Ga", 0.0874, 0.8824, 0.2814], ["O", 0.8556, 0.0971, 0.7225], ["O", 0.0069, 0.9483, 0.2478], ["O", 0.3188, 0.2641, 0.6059], ["O", 0.9314, 0.4552, 0.6749], ["O", 0.3619, 0.6827, 0.9124], ["O", 0.4684, 0.4971, 0.8972], ["Ga", 0.3733, 0.9128, 0.279], ["Ga", 0.5638, 0.3819, 0.5116], ["Ga", 0.3482, 0.146, 0.3274], ["Ga", 0.3966, 0.0219, 0.5311], ["O", 0.4436, 0.939, 0.4825], ["Ga", 0.1475, 0.4627, 0.3919], ["Ga", 0.0997, 0.7464, 0.5061], ["O", 0.0235, 0.3335, 0.3512], ["Ga", 0.2504, 0.7414, 0.6802], ["O", 0.1045, 0.3543, 0.7558], ["O", 0.6269, 0.9517, 0.6664], ["O", 0.3316, 0.5146, 0.8218], ["O", 0.0195, 0.8792, 0.7289], ["O", 0.9691, 0.1893, 0.4721], ["Ga", 0.8389, 0.6095, 0.3206], ["Ga", 0.0278, 0.9676, 0.4936], ["Ga", 0.3453, 0.5751, 0.661], ["O", 0.7241, 0.2321, 0.6404], ["O", 0.8874, 0.6626, 0.4006], ["O", 0.2775, 0.4996, 0.3457], ["Ga", 0.6082, 0.7238, 0.4396], ["O", 0.3532, 0.2177, 0.7262], ["O", 0.3061, 0.1764, 0.2534], ["Ga", 0.4956, 0.3645, 0.7298], ["O", 0.2232, 0.0045, 0.6616], ["Ga", 0.7024, 0.9506, 0.3828], ["Ga", 0.0288, 0.1942, 0.7296], ["O", 0.0358, 0.3143, 0.6622], ["Ga", 0.5969, 0.9504, 0.5054], ["O", 0.9715, 0.3945, 0.2524], ["O", 0.7139, 0.1212, 0.5056], ["O", 0.5722, 0.4345, 0.5846], ["O", 0.7041, 0.5518, 0.5063], ["Ga", 0.949, 0.1585, 0.5422], ["O", 0.0928, 0.1376, 0.6779], ["O", 0.8007, 0.6304, 0.6512], ["Ga", 0.0453, 0.9678, 0.6712], ["Ga", 0.8876, 0.9589, 0.285], ["Ga", 0.6153, 0.1268, 0.3337], ["Ga", 0.1805, 0.881, 0.6126], ["O", 0.4937, 0.5497, 0.412], ["O", 0.4398, 0.177, 0.5033], ["O", 0.5294, 0.0701, 0.5776], ["O", 0.2698, 0.0197, 0.7823], ["O", 0.6459, 0.3615, 0.7269], ["Ga", 0.8826, 0.8274, 0.3888], ["O", 0.0423, 0.7345, 0.3151], ["Ga", 0.9243, 0.7726, 0.7764], ["O", 0.3962, 0.3775, 0.5046], ["O", 0.2807, 0.8522, 0.858], ["O", 0.1204, 0.2536, 0.5645], ["O", 0.6327, 0.7763, 0.3703], ["O", 0.8358, 0.4624, 0.3501], ["O", 0.2103, 0.8341, 0.4147], ["Ga", 0.1922, 0.9734, 0.4008], ["Ga", 0.2426, 0.7079, 0.8859], ["O", 0.8019, 0.127, 0.3907], ["Ga", 0.3862, 0.501, 0.4681], ["O", 0.8717, 0.9712, 0.3617], ["Ga", 0.6952, 0.2073, 0.5651], ["O", 0.859, 0.9205, 0.6523], ["O", 0.8913, 0.3322, 0.5596], ["Ga", 0.9353, 0.5948, 0.6445], ["O", 0.5004, 0.6549, 0.4976], ["Ga", 0.2401, 0.1496, 0.779], ["Ga", 0.9931, 0.5687, 0.8213], ["Ga", 0.3292, 0.0217, 0.714], ["O", 0.0366, 0.7369, 0.8104], ["Ga", 0.391, 0.6761, 0.3452], ["O", 0.1877, 0.3052, 0.2694], ["O", 0.2771, 0.8461, 0.735], ["O", 0.1031, 0.5611, 0.8698], ["O", 0.3366, 0.86, 0.6286], ["O", 0.5845, 0.8702, 0.5651], ["Ga", 0.0367, 0.2983, 0.279], ["Ga", 0.1486, 0.4524, 0.8185], ["O", 0.827, 0.4692, 0.8326], ["Ga", 0.6521, 0.2202, 0.7052], ["O", 0.0908, 0.5434, 0.7729], ["O", 0.3463, 0.1165, 0.4006], ["O", 0.0082, 0.0446, 0.8812], ["Ga", 0.564, 0.7147, 0.5631], ["O", 0.4927, 0.0809, 0.6909], ["O", 0.6465, 0.5498, 0.3279], ["Ga", 0.1054, 0.1982, 0.8505], ["Ga", 0.3232, 0.787, 0.4537], ["O", 0.4497, 0.5888, 0.6055], ["Ga", 0.9011, 0.3136, 0.6299], ["Ga", 0.1676, 0.2759, 0.6345], ["O", 0.3034, 0.766, 0.3197], ["O", 0.6127, 0.1624, 0.4049], ["Ga", 0.7148, 0.4578, 0.7869], ["Ga", 0.8006, 0.0288, 0.6561], ["O", 0.9519, 0.5907, 0.4809], ["O", 0.2809, 0.2463, 0.8405], ["O", 0.675, 0.7589, 0.7333], ["O", 0.7887, 0.0203, 0.8338], ["Ga", 0.5715, 0.8223, 0.7151], ["Ga", 0.7324, 0.5756, 0.5811], ["O", 0.186, 0.0024, 0.3308], ["O", 0.2107, 0.6949, 0.503], ["O", 0.2259, 0.92, 0.5426], ["O", 0.4111, 0.7189, 0.6987], ["O", 0.8419, 0.7693, 0.3201], ["O", 0.8685, 0.3729, 0.4522], ["O", 0.6112, 0.9098, 0.7757], ["O", 0.7126, 0.2307, 0.2844], ["O", 0.78, 0.773, 0.4474], ["Ga", 0.8407, 0.6664, 0.4706], ["O", 0.1732, 0.1316, 0.4876], ["O", 0.8304, 0.5353, 0.2564], ["Ga", 0.1578, 0.7259, 0.3565], ["Ga", 0.2073, 0.851, 0.7977], ["Ga", 0.4948, 0.1926, 0.4359], ["O", 0.9843, 0.8013, 0.5077], ["O", 0.721, 0.7255, 0.5743], ["Ga", 0.1265, 0.237, 0.4507], ["O", 0.4939, 0.6946, 0.2905], ["O", 0.3698, 0.6973, 0.4132], ["O", 0.641, 0.8937, 0.4489], ["O", 0.6025, 0.967, 0.3312], ["Ga", 0.7033, 0.8402, 0.8089], ["Ga", 0.7411, 0.0773, 0.7755], ["Ga", 0.8208, 0.395, 0.2837], ["Ga", 0.9553, 0.1558, 0.364], ["Ga", 0.0703, 0.4553, 0.7095], ["O", 0.0852, 0.3264, 0.8666], ["O", 0.091, 0.575, 0.3914], ["O", 0.7159, 0.2044, 0.7655], ["Ga", 0.4033, 0.4106, 0.8352], ["O", 0.8766, 0.5558, 0.5771], ["O", 0.1323, 0.2093, 0.3802], ["Ga", 0.6561, 0.7039, 0.3121], ["O", 0.2309, 0.899, 0.2432], ["Ga", 0.9206, 0.5164, 0.4114], ["O", 0.5403, 0.5005, 0.6876], ["Ga", 0.5817, 0.8687, 0.2712], ["Ga", 0.4452, 0.4316, 0.6236], ["O", 0.8555, 0.8385, 0.8219], ["O", 0.0273, 0.8911, 0.6062], ["Ga", 0.5024, 0.9779, 0.6372], ["Ga", 0.8722, 0.8681, 0.5878], ["O", 0.6849, 0.3296, 0.5262], ["Ga", 0.4451, 0.6376, 0.8693], ["O", 0.6068, 0.7277, 0.8558], ["O", 0.4839, 0.9094, 0.2344], ["O", 0.9256, 0.1298, 0.2901], ["O", 0.5675, 0.3656, 0.4323], ["O", 0.2149, 0.4164, 0.449], ["O", 0.08, 0.1263, 0.784], ["H", 0.2459, 0.2106, 0.2542], ["H", 0.2588, 0.9716, 0.2209], ["H", 0.0315, 0.4776, 0.2403], ["H", 0.3809, 0.2426, 0.2369], ["H", 0.9963, 0.0463, 0.9178], ["H", 0.5592, 0.5363, 0.8974], ["H", 0.9164, 0.911, 0.8424], ["H", 0.869, 0.0533, 0.8512]]}, "structure_after_r2scan": {"lattice_angstrom": [[12.271, 0.0, 0.0], [-6.135, 10.627, 0.0], [0.0, 0.0, 25.94]], "sites_fractional": [["Mo", 0.1501, 0.6511, 0.0681], ["Te", 0.8212, 0.3215, 0.0], ["Te", 0.8184, 0.3204, 0.1383], ["Mo", 0.3211, 0.9901, 0.0676], ["Te", 0.9857, 0.6533, 0.9986], ["Te", 0.9877, 0.6542, 0.1391], ["Mo", 0.1535, 0.1556, 0.0697], ["Te", 0.8207, 0.8203, 0.0003], ["Te", 0.8235, 0.8212, 0.1392], ["Mo", 0.3223, 0.4902, 0.0698], ["Te", 0.9872, 0.1563, 0.0011], ["Te", 0.9872, 0.1555, 0.1396], ["Mo", 0.4899, 0.8219, 0.0687], ["Te", 0.1544, 0.4856, 0.9995], ["Te", 0.1544, 0.4894, 0.1386], ["Mo", 0.4889, 0.3209, 0.0689], ["Te", 0.1532, 0.9893, 0.9992], ["Te", 0.1546, 0.9887, 0.1366], ["Mo", 0.656, 0.6536, 0.0709], ["Te", 0.3202, 0.3216, 0.0005], ["Te", 0.323, 0.3229, 0.1379], ["Mo", 0.8218, 0.988, 0.0696], ["Te", 0.4923, 0.6554, 0.002], ["Te", 0.4896, 0.6571, 0.1396], ["Mo", 0.6534, 0.1528, 0.0689], ["Te", 0.3185, 0.8201, 0.0001], ["Te", 0.3192, 0.8195, 0.1354], ["Mo", 0.821, 0.4889, 0.0695], ["Te", 0.4891, 0.1557, 0.9987], ["Te", 0.487, 0.153, 0.1383], ["Mo", 0.9884, 0.8201, 0.0689], ["Te", 0.6552, 0.4886, 0.0003], ["Te", 0.6545, 0.486, 0.1399], ["Mo", 0.9876, 0.3219, 0.0699], ["Te", 0.6559, 0.9877, 0.9991], ["Te", 0.6556, 0.9875, 0.1384], ["Ga", 0.8638, 0.4461, 0.5212], ["O", 0.79, 0.6212, 0.7578], ["O", 0.198, 0.5773, 0.6654], ["O", 0.7208, 0.8556, 0.265], ["O", 0.9187, 0.9889, 0.5351], ["Ga", 0.2566, 0.3423, 0.3348], ["O", 0.3952, 0.3205, 0.3419], ["O", 0.0356, 0.9438, 0.4229], ["Ga", 0.2696, 0.244, 0.5401], ["Ga", 0.7047, 0.6405, 0.7023], ["O", 0.854, 0.1363, 0.6001], ["O", 0.3047, 0.4144, 0.6675], ["O", 0.1003, 0.7272, 0.6454], ["O", 0.4452, 0.0757, 0.3105], ["O", 0.5443, 0.4266, 0.798], ["Ga", 0.7657, 0.2081, 0.4427], ["Ga", 0.5392, 0.4484, 0.3787], ["Ga", 0.0851, 0.8831, 0.282], ["O", 0.8602, 0.1032, 0.7228], ["O", 0.0069, 0.9518, 0.2495], ["O", 0.3215, 0.2664, 0.6059], ["O", 0.9353, 0.4592, 0.6744], ["O", 0.3707, 0.6867, 0.912], ["O", 0.4711, 0.4972, 0.8975], ["Ga", 0.3709, 0.9153, 0.279], ["Ga", 0.5658, 0.385, 0.5117], ["Ga", 0.3457, 0.1466, 0.3276], ["Ga", 0.3983, 0.0253, 0.5315], ["O", 0.4453, 0.9433, 0.4824], ["Ga", 0.1451, 0.4625, 0.3924], ["Ga", 0.1035, 0.7498, 0.5033], ["O", 0.0222, 0.3345, 0.3519], ["Ga", 0.2525, 0.7446, 0.6788], ["O", 0.1104, 0.358, 0.7547], ["O", 0.6315, 0.9567, 0.6661], ["O", 0.3378, 0.517, 0.8212], ["O", 0.0223, 0.8791, 0.7271], ["O", 0.9718, 0.1921, 0.4724], ["Ga", 0.8375, 0.6107, 0.3205], ["Ga", 0.0278, 0.9687, 0.4938], ["Ga", 0.3482, 0.5785, 0.6607], ["O", 0.7279, 0.2368, 0.6395], ["O", 0.8861, 0.6635, 0.4012], ["O", 0.2768, 0.5023, 0.3466], ["Ga", 0.6086, 0.7255, 0.44], ["O", 0.3575, 0.2201, 0.7256], ["O", 0.2991, 0.1747, 0.2554], ["Ga", 0.5005, 0.3668, 0.7299], ["O", 0.2262, 0.0081, 0.6604], ["Ga", 0.7028, 0.9522, 0.3834], ["Ga", 0.0334, 0.1963, 0.7308], ["O", 0.0402, 0.3197, 0.6605], ["Ga", 0.5981, 0.9539, 0.5057], ["O", 0.9723, 0.3975, 0.2547], ["O", 0.7155, 0.124, 0.5057], ["O", 0.574, 0.4367, 0.5844], ["O", 0.7065, 0.5544, 0.5065], ["Ga", 0.9516, 0.1608, 0.5422], ["O", 0.0956, 0.141, 0.6778], ["O", 0.8041, 0.6346, 0.6505], ["Ga", 0.0488, 0.9715, 0.6708], ["Ga", 0.8868, 0.9625, 0.2851], ["Ga", 0.6129, 0.1265, 0.3344], ["Ga", 0.1819, 0.8836, 0.6116], ["O", 0.4941, 0.5515, 0.4127], ["O", 0.4405, 0.1807, 0.5043], ["O", 0.5319, 0.0732, 0.5772], ["O", 0.2732, 0.0221, 0.7812], ["O", 0.6507, 0.3648, 0.7259], ["Ga", 0.8803, 0.8292, 0.3889], ["O", 0.0393, 0.7351, 0.3165], ["Ga", 0.9289, 0.775, 0.7757], ["O", 0.397, 0.3802, 0.5046], ["O", 0.289, 0.8556, 0.8558], ["O", 0.1229, 0.2542, 0.5644], ["O", 0.6384, 0.7789, 0.3712], ["O", 0.8345, 0.4638, 0.3504], ["O", 0.2043, 0.8328, 0.4185], ["Ga", 0.1908, 0.9748, 0.4022], ["Ga", 0.2525, 0.7158, 0.8878], ["O", 0.8018, 0.1281, 0.3919], ["Ga", 0.3861, 0.5036, 0.4684], ["O", 0.8725, 0.9741, 0.362], ["Ga", 0.6975, 0.211, 0.5649], ["O", 0.8627, 0.9253, 0.6523], ["O", 0.8937, 0.3356, 0.559], ["Ga", 0.9376, 0.5976, 0.6439], ["O", 0.5013, 0.6565, 0.4981], ["Ga", 0.2455, 0.1529, 0.7792], ["Ga", 0.0012, 0.5736, 0.8213], ["Ga", 0.3328, 0.0266, 0.7129], ["O", 0.0421, 0.7404, 0.809], ["Ga", 0.3874, 0.6787, 0.3453], ["O", 0.1868, 0.3059, 0.2707], ["O", 0.2805, 0.85, 0.7331], ["O", 0.1142, 0.5692, 0.8685], ["O", 0.3393, 0.8635, 0.6272], ["O", 0.582, 0.872, 0.5654], ["Ga", 0.0361, 0.2995, 0.2789], ["Ga", 0.1566, 0.4583, 0.818], ["O", 0.835, 0.4715, 0.8306], ["Ga", 0.6549, 0.2227, 0.7043], ["O", 0.0966, 0.5477, 0.7716], ["O", 0.345, 0.117, 0.4013], ["O", 0.0105, 0.0474, 0.8799], ["Ga", 0.5649, 0.7175, 0.5633], ["O", 0.496, 0.0842, 0.6895], ["O", 0.6456, 0.5523, 0.3284], ["Ga", 0.1116, 0.2021, 0.8512], ["Ga", 0.3261, 0.7895, 0.4544], ["O", 0.4526, 0.5909, 0.6056], ["Ga", 0.9049, 0.3186, 0.6291], ["Ga", 0.1696, 0.2792, 0.6344], ["O", 0.3026, 0.7714, 0.3223], ["O", 0.611, 0.1642, 0.4056], ["Ga", 0.7201, 0.4603, 0.7866], ["Ga", 0.8055, 0.0347, 0.6566], ["O", 0.9552, 0.5935, 0.4807], ["O", 0.2862, 0.2491, 0.8403], ["O", 0.6789, 0.7618, 0.732], ["O", 0.7924, 0.0237, 0.8338], ["Ga", 0.5762, 0.8257, 0.7144], ["Ga", 0.7341, 0.578, 0.5811], ["O", 0.1857, 0.9999, 0.3322], ["O", 0.2151, 0.6979, 0.5042], ["O", 0.2275, 0.923, 0.5416], ["O", 0.416, 0.7245, 0.6968], ["O", 0.8409, 0.7701, 0.3206], ["O", 0.8682, 0.3746, 0.4518], ["O", 0.6165, 0.9129, 0.775], ["O", 0.7149, 0.2312, 0.2866], ["O", 0.7805, 0.7753, 0.4485], ["Ga", 0.8426, 0.6698, 0.471], ["O", 0.1745, 0.1322, 0.4878], ["O", 0.8265, 0.5344, 0.257], ["Ga", 0.155, 0.7279, 0.3578], ["Ga", 0.2132, 0.854, 0.7967], ["Ga", 0.4932, 0.1947, 0.4364], ["O", 0.9866, 0.8032, 0.5076], ["O", 0.7219, 0.7283, 0.5745], ["Ga", 0.1289, 0.2386, 0.451], ["O", 0.4935, 0.6986, 0.2921], ["O", 0.3747, 0.7023, 0.414], ["O", 0.6411, 0.8952, 0.4496], ["O", 0.6018, 0.968, 0.3324], ["Ga", 0.7086, 0.844, 0.8086], ["Ga", 0.7446, 0.0809, 0.7761], ["Ga", 0.821, 0.3959, 0.2839], ["Ga", 0.955, 0.1579, 0.3646], ["Ga", 0.0743, 0.4581, 0.7091], ["O", 0.0894, 0.33, 0.8648], ["O", 0.091, 0.5768, 0.3922], ["O", 0.7181, 0.2067, 0.7647], ["Ga", 0.4092, 0.4132, 0.8352], ["O", 0.8769, 0.5561, 0.5769], ["O", 0.1331, 0.2117, 0.3806], ["Ga", 0.6553, 0.7063, 0.3119], ["O", 0.2265, 0.8957, 0.245], ["Ga", 0.92, 0.5183, 0.4112], ["O", 0.5441, 0.5021, 0.6873], ["Ga", 0.5806, 0.8718, 0.2713], ["Ga", 0.4474, 0.4334, 0.624], ["O", 0.862, 0.8447, 0.82], ["O", 0.0296, 0.8947, 0.6055], ["Ga", 0.5056, 0.9794, 0.6364], ["Ga", 0.8734, 0.8703, 0.5882], ["O", 0.6868, 0.3323, 0.5257], ["Ga", 0.4518, 0.6391, 0.8696], ["O", 0.6114, 0.7245, 0.8525], ["O", 0.4819, 0.9114, 0.2353], ["O", 0.9247, 0.1322, 0.2909], ["O", 0.5675, 0.3677, 0.4327], ["O", 0.2152, 0.418, 0.4492], ["O", 0.0852, 0.1292, 0.7842], ["H", 0.2412, 0.2121, 0.2554], ["H", 0.2465, 0.9533, 0.2161], ["H", 0.0224, 0.466, 0.2313], ["H", 0.3708, 0.2326, 0.2347], ["H", 0.9986, 0.0453, 0.9167], ["H", 0.561, 0.531, 0.9012], ["H", 0.9228, 0.9164, 0.8411], ["H", 0.8723, 0.0571, 0.8519]]}, "definitions": "The barrier for holes is the channel's valence edge less the insulator's, and that for electrons is the insulator's conduction edge less the channel's. By our own rule, the glass's valence edge passes over one filled level for every 20 anions, which in oxides usually puts it 0.2 to 0.7 eV under the highest, and with nitrogen can put it further. Its conduction edge passes over up to as many empty levels that are spread over fewer than ten atoms.", "run_times": ["r²SCAN and HSE06 on the channel in our DFT code, 2 runs (3 to 12 atoms): 17 to 235 s each on 16 vCPUs (AMD EPYC, Intel Xeon).", "melt, quench and vibrations of the glass with PET-MAD, 6 runs (125 atoms): 2,142 to 2,286 s each on 4 vCPUs (AMD EPYC).", "r²SCAN relaxation of the glass in our DFT code, 6 runs (125 atoms): 135 to 645 s each on 16 vCPUs (AMD EPYC, Intel Xeon).", "levels of the glass in our DFT code, once with HSE06 and twice with dielectric-dependent PBE0, 6 runs (125 atoms): 434 to 827 s each on 16 vCPUs (AMD EPYC).", "melt and quench of the film with PET-MAD, 16 runs (182 atoms): 2,116 to 4,493 s each on 4 vCPUs (AMD EPYC).", "relaxation of the sheet on the film with PET-MAD and D3, 16 runs (218 atoms): 490 to 1,117 s each on 4 vCPUs (AMD EPYC).", "r²SCAN+rVV10 relaxation of the stack in our DFT code, 15 runs (218 atoms): 106 to 321 s each on 16 vCPUs (AMD EPYC, Intel Xeon).", "r²SCAN+rVV10 relaxation of the stack in our DFT code, with no result as it stopped with an error, 2 runs: 281 to 471 s each on 16 vCPUs (AMD EPYC, Intel Xeon)."]}